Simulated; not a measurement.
{"formula": "Y6Ni2Ga", "space_group": "Immm", "property": "Bader charges", "method": {"name": "r²SCAN, with Bader's analysis of the density", "program": "our DFT code", "known_error": "In our tests on over 100 crystals, our DFT code's and VASP's mean charges of an element differed by 0.01 e in the median, and by about 0.3 e at most, in perchlorates, where our DFT code's match a calculation with all the electrons."}, "notes": ["Sites are numbered by element in the order of the structure's list, and are given only where an element's atoms differ by 0.05 e or more.", "A Bader charge is not an oxidation state: in a salt it's usually smaller, and in an alloy it also counts how the atoms share the space.", "Our own script averages the atoms' charges, and gives any maximum of the density on a bond between two like atoms of a non-metal or metalloid to those atoms.", "Electrons between the atoms, as in an electride, count as an atom's unless the density has a maximum there."], "structure": {"cell": {"a": 9.356, "b": 9.656, "c": 9.891}, "sites": [["Y", "8l", 0, 0.3046, 0.2353], ["Y", "8m", 0.1922, 0, 0.1728], ["Y", "8n", 0.2824, 0.3207, 0], ["Ni", "4g", 0, 0.151, 0], ["Ni", "4i", 0, 0, 0.3818], ["Ga", "2b", 0, 0.5, 0.5], ["Ga", "2d", 0.5, 0, 0.5]], "relaxed_in": "r²SCAN", "starting_structure": "a calculated one from the Open Quantum Materials Database"}, "values": {"mean_charges_e": {"Y": 1.08, "Ni": -2.06, "Ga": -2.37}, "charges_of_unlike_sites_e": {"Y1": 0.78, "Y2": 1.23, "Y3": 1.24, "Ga1": -2.49, "Ga2": -2.26}, "mean_basin_volumes_Å3": {"Y": 21.6, "Ni": 27.2, "Ga": 39.4}}, "ground_state": {"method": "r²SCAN", "program": "our DFT code", "energy_above_hull_meV_per_atom": 8, "magnetic_order": "none"}, "run_times": {"this_property": ["Our DFT code, r²SCAN single point with Bader charges (18 atoms, 6×6×6 k-mesh): 30 s on 16 vCPUs (AMD EPYC)."]}}